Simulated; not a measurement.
{"formula": "Ca2Hf7O16", "space_group": "R-3", "property": "point defect", "of": {"defect": "Ca vacancy"}, "method": {"name": "HSE06 supercell at one k-point, with the atoms held where r²SCAN left them after a search in PBEsol, and corrected for its size", "program": "VASP 6.6.1, with our DFT code for the band gap and the permittivities, and pydefect 0.10.1 for the correction", "known_error": "This sort of defect wasn't checked systematically, but donors' levels deeper than 0.1 eV were 0.3 eV from measured ones on average, and anion vacancies' 0.5 eV; it binds localised holes less deeply than our study in r²SCAN, by up to 2 eV in the widest gaps."}, "notes": ["Charges from +4 to −2 were calculated, in a supercell of 75 atoms whose images lie 9.5 Å apart. There, at one mean-value k-point, away from Γ, VASP relaxed 51 defect structures with PBEsol, and then, with r²SCAN, the best at each charge that the defect held. A relaxation stops, often at its first step in the second functional, once it is predicted to gain under 4 meV more in the first or 8 meV in the second, and that gain is counted. One that runs out of steps may have up to 50 meV left. The size correction (after Kumagai and Oba) uses a static permittivity of 18.3 to 18.9 by axis.", "VASP then ran HSE06 on seven of the defect's structures and on the perfect cell, with the atoms held. Those are the states that were stable in r²SCAN or might become so, and the hybrid hasn't tested any other charge. The valence-band top is the perfect cell's highest level, moved by r²SCAN's step from its k-point to the true top, and the gap of 6.0 eV is HSE06's by our DFT code. These values leave out spin–orbit coupling, which hardly changes the ground state's gap.", "At a charge of 0 or above, the vacancy's holes can bond the anions around it in many ways. So further starting structures brought those anions together, or moved one towards the empty site. The most promising new structures, if any, were also relaxed in r²SCAN, and count where it finds them clearly lower. A still lower one isn't ruled out.", "Each charge's spin was chosen at a k-point that splits degenerate levels, and in PBEsol unless another came close there, so a higher one may be the true one. Only the nearest neighbours are listed, so longer bonds may be left out.", "The remaining notes are on the crystal's structure and ground state.", "The gap in r²SCAN is typically 20 to 30% too narrow, by our tests."], "caution": "Some of these results are doubtful; see the notes after them.", "structure": {"cell": {"a": 6.327, "c": 26.355}, "sites": [["Ca", "6c", 0, 0, 0.3333], ["Hf", "3a", 0, 0, 0], ["Hf", "18f", 0.0016, 0.3725, 0.8859], ["O", "6c", 0, 0, 0.238], ["O", "6c", 0, 0, 0.4263], ["O", "18f", 0.0076, 0.2882, 0.9596], ["O", "18f", 0.0135, 0.2876, 0.1361]], "relaxed_in": "r²SCAN", "starting_structure": "a calculated one from the Materials Project"}, "values": {"host_band_gap_eV": 5.98, "stable_charges": null, "transition_levels": [{"charges": "+4/+2", "above_valence_band_eV": null, "below_conduction_band_eV": null}, {"charges": "+2/+1", "above_valence_band_eV": 0.57, "below_conduction_band_eV": 5.41}, {"charges": "+1/-2", "above_valence_band_eV": null, "below_conduction_band_eV": null}]}, "ground_state": {"method": "r²SCAN", "program": "our DFT code", "energy_above_hull_meV_per_atom": 3, "magnetic_order": "none"}, "notes_on_the_results": {"notes": ["The study in r²SCAN has these doubts. The closed shell at a charge of 0 came out unstable beside a stable open one, from whose structure it wasn't started. So a lower form or spin of it may have been missed, and its energy and levels aren't settled. By this method a hole also traps itself in the perfect crystal, by 0.66 eV, so no more than the rest of its depth binds it to the defect. The hybrid ran only on its structures, so a level beside a charge of 0 isn't settled here either.", "As the Fermi level rises through the gap, the defect's charge seems to go from +4 to +2, then +1, then −2. (+4/+2) isn't settled: at a charge of +3, its electron might trap itself in so polar a crystal, and no distortion that would trap it was calculated. Whatever that state's energy, the charges +4 and +2 cross 0.03 eV above the valence-band top and 5.94 eV below the conduction-band bottom. The charge of +2 may not be stable at all, since the state at a charge of +3 may lie lower. (+2/+1) lies 0.57 eV above the valence-band top and 5.41 eV below the conduction-band bottom. (+1/−2) isn't settled, and came out 1.24 eV above the valence-band top and 4.74 eV below the conduction-band bottom. It takes more than one electron at once (negative U), and there the charge 0 lies 0.10 eV higher and −1 lies 0.29 eV higher.", "Counting from the valence-band top, the study from r²SCAN's energies, in the same gap, has (+2/+1) at 0.55 eV; (+1/−1) at 1.02 eV; (−1/−2) at 1.28 eV. That study's energy at a charge of −1 isn't plain r²SCAN's, whose self-interaction tends to spread a carrier. The trapped hole's energy is taken from its orbital, as calculated in the same structure without that carrier. Not all of that study's levels are settled.", "At a charge of −2, its 8 nearest O (at first 2.45 to 2.55 Å away) move by 0.1 to 0.3 Å outwards. At a charge of +1, with one unpaired electron and 93% of the atoms' spin on two O, one O atom nearby moves 1.8 Å, and then has 1 O at 1.36 Å. At a charge of +2, with two unpaired electrons and 85% of the atoms' spin on three O, one O atom nearby moves 1.7 Å, and then has 1 O at 1.35 Å. At a charge of +4, one O atom nearby moves 1.4 Å, and then has 1 O at 1.42 Å, while 2 other O atoms move 1.1 to 1.4 Å towards the site, and 5 atoms have between them formed 3 O–O bonds of 1.42 to 1.55 Å.", "At a charge of +1, HSE06 leaves a force of 1.5 eV/Å, net of any in the perfect cell, on an atom, so that state might gain up to some tenths of an eV by relaxing. With self-interaction taken out, the study in r²SCAN traps a hole 1.28 eV from the valence-band top, at a charge of −1. Methods can differ by half an eV or more on such a carrier, even on one structure.", "In the study in r²SCAN, the last hole at a charge of +2 is bound hardly more deeply, if at all, than one that traps itself in the perfect crystal, which gains 0.66 eV with its self-interaction avoided. So it may belong or pass to the host, and that charge may not be stable. HSE06 often makes so wide a gap too narrow, by a few tenths of an eV or, in the widest, by over 2 eV, so levels may lie further from one edge or both than is given, and one just inside the true gap may be missed."]}, "run_times": {"this_property": ["Our DFT code, r²SCAN single point (25 atoms, 32 k-points): 12 s on 4 vCPUs (Intel Xeon 6975P-C).", "Our DFT code, HSE06 single point with band energies (25 atoms, 25 k-points, bands at 2 k-points): 86 s on 16 vCPUs (AMD EPYC).", "Our DFT code, r²SCAN single point with band energies (25 atoms, 81 k-points, bands at 4 k-points): 24 s on 4 vCPUs (Intel Xeon 6975P-C).", "Our DFT code, r²SCAN DFPT Γ-point phonons, permittivity and Born charges with their ground state (25 atoms, 32 k-points, further k-points of its own for the field's response): 3.0 min on 4 vCPUs (AMD EPYC 9R45).", "pydefect, finite-size charge corrections, 64 runs: 2 to 3 s each on 4 vCPUs, summing to 2.5 min.", "Its runs, timed or not, include those on the perfect crystal, and the semilocal search for the defect's structures."]}}